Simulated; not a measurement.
{"formula": "Hf6FeRh5", "space_group": "Cmmm", "property": "electric field gradients and quadrupole couplings", "method": {"name": "r²SCAN", "program": "dft", "known_error": "In our tests on 74 crystals, none a known magnet or with a U, 83 quadrupole couplings lay typically 10% from the measured ones, but small ones can be far off, and in four salts with nearly degenerate d orbitals Fe's Mössbauer splittings were mostly 1.6 to 3 times too large."}, "notes": ["The gradients are for atoms at rest. Vzz is the tensor's principal value of largest size. A coupling is the size of eQVzz/h, for the isotope's tabulated quadrupole moment Q (Stone, IAEA, INDC(NDS)-0833, 2021). A site's number counts its element's sites in the structure's order.", "Spin–orbit coupling is left out, which can move the gradients at and beside Hf. In our tests it moved some heavy elements' by next to nothing, and Bi's in Bi₂Se₃ by over half.", "The gradients are those of the magnetic state, whose order, uneven filling of the orbitals or slight distortion can give a site a gradient or an asymmetry that the structure's symmetry forbids. Where it makes a site's atoms differ, the largest is given. An NQR line leaves out the hyperfine field of that order, which would split it.", "The remaining notes are on the crystal's structure and ground state.", "r²SCAN puts the magnetic metals Cr, Fe and Co too low in energy beside many of their compounds, so one that has been made can seem unstable, most of all where that element is among its competing phases.", "r²SCAN can give a metal moments that are too large, or that the real one lacks, and can choose the wrong order."], "caution": "Some of these results are doubtful; see the notes after them.", "values": {"sites": {"Hf1": {"Vzz_1e21_V_per_m2": 1.39, "asymmetry": 0.95, "Vzz_axis": "along c", "isotope": "177Hf", "quadrupole_coupling_size_MHz": 113, "highest_NQR_line_MHz": 21.9}, "Hf2": {"Vzz_1e21_V_per_m2": -1.39, "asymmetry": 0.54, "Vzz_axis": "towards a neighbouring Rh", "isotope": "177Hf", "quadrupole_coupling_size_MHz": 113, "highest_NQR_line_MHz": 23.5}, "Fe": {"Vzz_1e21_V_per_m2": -0.8, "asymmetry": 0.31}, "Rh1": {"Vzz_1e21_V_per_m2": -5.04, "asymmetry": 0.2}, "Rh2": {"Vzz_1e21_V_per_m2": 2.33, "asymmetry": 0.59}, "Rh3": {"Vzz_1e21_V_per_m2": null}}}, "structure": {"cell": {"a": 4.595, "b": 13.819, "c": 6.44}, "sites": [["Hf", "4k", 0, 0, 0.246], ["Hf", "8n", 0, 0.3359, 0.2486], ["Fe", "2b", 0.5, 0, 0], ["Rh", "2c", 0.5, 0, 0.5], ["Rh", "4i", 0, 0.1689, 0], ["Rh", "4j", 0, 0.1684, 0.5]], "relaxed_in": "r²SCAN", "starting_structure": "a calculated one from the Alexandria database"}, "ground_state": {"method": "r²SCAN", "program": "dft", "energy_above_hull_meV_per_atom": 52, "magnetic_order": "antiferromagnetic"}, "notes_on_the_results": {"notes": ["In 10²¹ V/m², Vzz comes out as +0.5 (asymmetry 0.16) at Rh3. That isn't given as a value, since it changes much with the k-points.", "At Hf2, a coarser mesh of k-points changes the gradient by 9%.", "At Fe, Rh1 and Rh2, a coarser mesh of k-points may change the gradient by up to a quarter, or by 0.04 × 10²¹ V/m² where it is small.", "Where the asymmetry is near 1, Vzz's sign and axis say little.", "The remaining notes are on the crystal's structure and ground state.", "Against the structure on which the magnetic orders were first compared, the lowest one's relaxation strains the crystal by up to 2.5%."]}, "run_times": {"this_property": ["r²SCAN single point with electric field gradients, 2 runs (24 atoms, spin-polarised): 2.3 min (216 k-points) and 6.1 min (480 k-points) on 16 vCPUs (Intel Xeon)."]}}